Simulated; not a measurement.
{"formula": "Ag5BiSe5", "space_group": "C2/m", "property": "band gap", "method": {"name": "HSE06, without phonons or spin–orbit coupling, but for the values that name the coupling", "program": "dft", "known_error": "In our tests HSE06 closed several narrow gaps, of up to 0.3 eV, and an optical one of 0.75 eV. A zero can also be false where the real crystal has a lower symmetry."}, "notes": ["The calculation keeps the crystal's symmetry, so it could miss a gap that needs orbitals or charges to order, or atoms to pair."], "structure": {"cell": {"a": 12.384, "b": 5.533, "c": 7.917, "beta": 108.3}, "sites": [["Ag", "2a", 0, 0, 0], ["Ag", "4i", 0.3347, 0, 0.6757], ["Ag", "4i", 0.347, 0, 0.1613], ["Bi", "2c", 0, 0, 0.5], ["Se", "2d", 0, 0.5, 0.5], ["Se", "4i", 0.1591, 0, 0.3031], ["Se", "4i", 0.175, 0, 0.8449]], "relaxed_in": "r²SCAN", "starting_structure": "a calculated one from the Alexandria database"}, "values": {"band_gap_eV": 0.0, "band_gap_with_spin_orbit_eV": 0.0}, "ground_state": {"method": "r²SCAN", "program": "dft", "energy_above_hull_meV_per_atom": 82, "band_gap_eV": 0.0, "band_gap_with_spin_orbit_eV": 0.0, "magnetic_order": "none"}, "notes_on_the_results": {"notes": ["When HSE06 is made self-consistent with spin–orbit coupling, there is still no gap."]}, "run_times": {"this_property": ["HSE06 single point with band energies (11 atoms, 75 k-points, bands at 9 k-points): 47 s on 16 vCPUs (AMD EPYC).", "HSE06 single point (11 atoms, 75 k-points): 25 s on 16 vCPUs (AMD EPYC).", "r²SCAN+SOC single point with band energies (11 atoms, 120 k-points, with a search for the band edges over many further k-points): 55 s on 16 vCPUs (AMD EPYC).", "HSE06+SOC single point with band energies (11 atoms, 75 k-points, bands at 4 k-points): 4.7 min on 32 vCPUs (Intel Xeon).", "Together these used 3.0 vCPU-hours."]}}